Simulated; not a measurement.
{"material": "amorphous Si₇₉Mg₂₁ oxynitride with 16% N", "nominal_atomic_percent": {"Mg": 7.9, "N": 9.98, "O": 52.39, "Si": 29.73}, "how_its_cells_were_made": "The learned potential PET-MAD-S 1.6 cooled 6 melts of about 100 atoms (starting temperature 4000 to 4500 K) at 89 to 98 K/ps, with its pressure corrected to DFT's, to 45% of their starting temperature, and then to 300 K in a few ps. VASP, in r²SCAN+rVV10 without spin, then relaxed each glass's atoms and volume at 0 K. Springs kept the hot anions from pairing. So fast a quench leaves more disorder than a real glass has, and the composition may really crystallise or unmix.", "cell": "Number 4 of 6. One cell's values scatter about the glass's.", "atoms_in_the_cell": {"Mg": 8, "N": 10, "O": 53, "Si": 30}, "structure": {"method": "A learned potential's quench, last relaxed in r²SCAN+rVV10 by our DFT code.", "cubic_cell_side_angstrom": 10.869, "positions_angstrom": {"Mg": [[3.17, 8.68, 2.43], [8.95, 2.38, 8.63], [2.52, 3.98, 9.93], [0.75, 2.41, 8.31], [4.95, 8.86, 4.7], [5.42, 8.78, 10.5], [3.14, 9.12, 7.64], [6.89, 6.55, 9.5]], "N": [[1.38, 8.37, 7.11], [7.05, 3.46, 1.52], [3.12, 0.61, 10.57], [8.99, 3.19, 10.47], [3.54, 5.62, 10.53], [5.2, 1.16, 1.81], [6.29, 4.65, 10.01], [0.23, 5.93, 6.44], [8.87, 4.41, 5.22], [9.84, 2.01, 4.2]], "O": [[3.12, 8.62, 9.8], [4.85, 9.34, 1.35], [2.75, 2.27, 2.02], [4.96, 8.9, 6.67], [9.12, 10.06, 10.18], [7.85, 5.6, 2.81], [7.28, 7.84, 7.72], [3.96, 10.14, 3.59], [1.45, 2.97, 4.0], [1.95, 9.35, 1.21], [10.17, 3.54, 7.55], [6.46, 9.99, 3.37], [5.78, 1.07, 5.87], [2.52, 6.43, 8.3], [7.28, 8.18, 10.6], [5.79, 4.9, 4.05], [10.78, 5.18, 0.51], [5.35, 5.39, 1.59], [10.18, 6.23, 3.81], [6.02, 10.02, 8.94], [8.0, 6.96, 5.14], [0.54, 0.57, 3.15], [4.19, 2.55, 4.18], [10.46, 8.3, 5.24], [3.07, 4.78, 3.13], [1.73, 6.85, 4.26], [3.7, 5.54, 5.52], [9.95, 9.47, 7.77], [7.33, 1.26, 8.21], [5.43, 3.57, 6.21], [4.94, 1.57, 8.88], [2.95, 0.08, 7.88], [8.54, 5.68, 7.47], [10.76, 2.91, 1.75], [6.86, 1.15, 10.7], [8.5, 5.74, 10.41], [5.07, 7.35, 9.15], [10.31, 1.03, 8.64], [7.9, 0.91, 2.16], [8.49, 9.24, 1.79], [0.82, 3.13, 10.15], [4.19, 3.16, 0.18], [8.36, 1.81, 6.19], [6.03, 6.05, 6.51], [7.31, 10.09, 6.63], [0.0, 6.5, 9.04], [4.09, 7.36, 3.64], [8.99, 10.33, 4.1], [9.92, 7.75, 0.23], [0.88, 10.01, 9.74], [2.66, 2.62, 8.5], [6.98, 2.62, 4.23], [0.18, 10.72, 5.73]], "Si": [[2.23, 9.89, 10.64], [8.68, 5.79, 4.17], [5.54, 2.45, 5.05], [3.16, 6.12, 4.08], [10.32, 0.35, 4.37], [3.54, 6.92, 9.51], [0.28, 2.21, 3.13], [1.01, 6.85, 7.76], [2.92, 3.17, 3.36], [10.31, 10.36, 9.1], [6.24, 0.78, 9.3], [5.09, 10.45, 2.49], [7.53, 6.63, 6.65], [6.31, 9.16, 7.52], [4.91, 4.73, 0.11], [9.78, 4.83, 6.7], [3.35, 1.22, 8.88], [6.47, 4.75, 2.55], [0.09, 9.25, 6.49], [0.27, 6.85, 4.96], [8.0, 10.32, 2.84], [10.5, 3.55, 0.27], [7.72, 4.22, 10.79], [6.78, 1.78, 1.37], [10.07, 6.29, 10.46], [8.67, 8.79, 0.24], [8.53, 2.78, 4.87], [7.19, 0.82, 6.63], [3.8, 1.71, 0.89], [5.23, 5.04, 5.58]]}}, "density": {"method": "The volume that VASP's r²SCAN+rVV10 gave after the learned potential's quench.", "known_error": "It was 4% from the measured density (root mean square) in 45 oxide glasses and dense films.", "g_per_cm3": 2.62}, "thermal_conductivity": {"method": "Calculated by the harmonic theory of Allen and Feldman, in r²SCAN+rVV10 without spin, by our plane-wave PAW DFT code. That relaxed the cell's atoms again at its volume, to 0.003 eV/Å, and found its force constants by perturbation theory, at 500 eV and Γ. They were interpolated to 4×4×4 wavevectors, with the long-ranged forces of the Born charges. A mode's diffusivity sums its couplings to the others by the heat flux, and we gave that sum's delta function a Gaussian's standard deviation of 1.5 meV, which is four spacings of the lower half of the modes. The modes have Bose–Einstein statistics, and the structure is frozen at every temperature. Anharmonicity, the long free paths of sound waves, any electrons' heat and a film's interfaces are left out.", "known_error": "It usually reads low, and it failed its check on films. For about 55 bulk oxide glasses at room temperature, it gave a median 0.8 of the measured value, and 0.65 to 1.1 for eight in ten. About a quarter of those were measured as diffusivities, which we multiplied by our own heat capacities. For 19 oxide and nitride films the median was 0.8 too, but that range was 0.5 to 1.6, and it predicted the changes between one laboratory's films no better than assuming none. In–Zn and In–Ga–Zn oxides read 0.45 to 0.75, and no oxide of Hf or Zr could be checked. Other temperatures are nearly unchecked, and the cold values can be much lower still, as Si₃N₄'s was at 100 K.", "at_300_k_w_per_m_k": 1.0, "along_x_y_and_z_at_300_k_w_per_m_k": [1.08, 1.02, 0.914], "by_temperature_w_per_m_k": {"100 K": 0.459, "150 K": 0.666, "200 K": 0.815, "250 K": 0.923, "300 K": 1.0, "400 K": 1.12, "500 K": 1.18, "600 K": 1.23}}, "dielectric_response": {"method": "Perturbation theory in r²SCAN+rVV10 by our DFT code, on a shifted 2×2×2 mesh, with the ions' part from the harmonic modes at Γ. One soft mode can dominate that part in a cell.", "known_error": "These weren't themselves checked against measurements. In 356 oxide cells both constants were a median 2% above those of a method in VASP, whose static constant erred by about 25% against measured oxides. That one was 1.6 to 1.8 times too high for five of nine films with much La or Zr, and only 0.4 to 0.6 of the four highest measured constants, those of Nb₂O₅, SrTa₂O₆, LaLuO₃ and a bismuth borate.", "electronic_dielectric_constant": 2.61, "static_dielectric_constant": 5.45, "mean_born_charges_e": {"Mg": 2.0, "N": -2.03, "O": -1.7, "Si": 3.15}}, "run_times": ["r²SCAN+rVV10 relaxation, perturbation theory with a field and Allen–Feldman sums in our DFT code (101 atoms): 389 s on 16 vCPUs (AMD EPYC)."]}